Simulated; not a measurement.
{"formula": "Ba2Sr4Sb3F2", "space_group": "I4/mmm", "property": "electric field gradients and quadrupole couplings", "method": {"name": "r²SCAN+rVV10", "program": "dft", "known_error": "In our tests on 74 crystals, 83 quadrupole couplings of various elements lay typically 10% from the measured ones, and within 25% four times in five, though small ones can be far off."}, "notes": ["The gradients are for atoms at rest. Vzz is the tensor's principal value of largest size. A coupling is the size of eQVzz/h, for the isotope's tabulated quadrupole moment Q (Stone, IAEA, INDC(NDS)-0833, 2021). A site's number counts its element's sites in the structure's order.", "Spin–orbit coupling is left out, which can move the gradients at and beside Sb. In our tests it moved some heavy elements' by next to nothing, and Bi's in Bi₂Se₃ by over half."], "caution": "Some of these results are doubtful; see the notes after them.", "values": {"sites": {"Ba": {"Vzz_1e21_V_per_m2": null}, "Sr": {"Vzz_1e21_V_per_m2": 4.21, "asymmetry": 0.24, "isotope": "87Sr", "quadrupole_coupling_size_MHz": 31.1, "highest_NQR_line_MHz": 5.15}, "Sb1": {"Vzz_1e21_V_per_m2": -4.87, "asymmetry": 0.0, "Vzz_axis": "along c", "isotope": "121Sb", "quadrupole_coupling_size_MHz": 63.9, "highest_NQR_line_MHz": 19.2}, "Sb2": {"Vzz_1e21_V_per_m2": -2.56, "asymmetry": 0.0, "Vzz_axis": "along c (towards a neighbouring Ba)", "isotope": "121Sb", "quadrupole_coupling_size_MHz": 33.6, "highest_NQR_line_MHz": 10.1}, "F": {"Vzz_1e21_V_per_m2": -2.03, "asymmetry": 0.0}}}, "structure": {"cell": {"a": 5.094, "c": 26.897}, "sites": [["Ba", "4e", 0, 0, 0.2994], ["Sr", "8g", 0, 0.5, 0.0799], ["Sb", "2a", 0, 0, 0], ["Sb", "4e", 0, 0, 0.1674], ["F", "4e", 0, 0, 0.4067]], "relaxed_in": "r²SCAN+rVV10", "starting_structure": "a calculated one from the Alexandria database"}, "ground_state": {"method": "r²SCAN+rVV10", "program": "dft", "energy_above_hull_meV_per_atom": 47, "magnetic_order": "none"}, "notes_on_the_results": {"notes": ["In 10²¹ V/m², Vzz comes out as +0.11 (asymmetry 0.00) at Ba. That isn't given as a value, since it changes much with the k-points.", "By Löwdin's projections, Sb1's p orbital along the axis of Vzz holds 1.32 electrons, and the two across it 1.34 each on average; Sb2's p orbital along the axis of Vzz holds 1.35 electrons, and the two across it 1.33 each on average. These counts move charge from anions to cations, so they compare only between sites with like neighbours, and to about 0.03 electron. In our tests an imbalance of under 0.2 electron followed the gradient poorly.", "At Sr and F, a coarser mesh of k-points may change the gradient by up to a quarter, or by 0.04 × 10²¹ V/m² where it is small."]}, "run_times": {"this_property": ["r²SCAN+rVV10 single point with electric field gradients (11 atoms, 675 k-points): 22 s on 16 vCPUs (AMD EPYC).", "r²SCAN+rVV10 single point with electric field gradients (11 atoms, 256 k-points): 26 s on 4 vCPUs (AMD EPYC).", "r²SCAN+rVV10 single point (11 atoms, 256 k-points): 39 s on 4 vCPUs (AMD EPYC).", "Together these used 10 vCPU-minutes."]}}